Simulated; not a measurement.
{"series": "Ions by the loss of acac from M(acac)(chd), in the gas", "what_changes": "the central atom, M", "about": "These values are gathered from the members' own records, and the series may have further members that aren't given here. A pair of members is compared in the methods that have both. The methods disagree on it if two put it in opposite orders, each by more than any stated margin, and it's otherwise too close to tell if one is within that margin. Signs are counted likewise. A percentage is null where the mean size is within the margin. Agreement between methods doesn't show that they're right.", "quantities": [{"quantity": "the threshold at 0 K of dissociative attachment, with the electron on what is lost, in eV", "methods_and_checks": ["A threshold is the least energy that an electron has to bring for the parts at rest, with no barrier or resonance calculated, and a negative one means that the step gives out energy. Single points in PySCF, in a triple-zeta basis with diffuse functions (quadruple zeta for CCSD(T)), on ωB97X-D3(BJ) structures, with a shared spin–orbit shift and, unless the value is vertical, zero-point energy. A member may never have been made. Each ion has the lowest form that any start reached. Other isomers weren't searched for, and may lie lower. Thresholds of attachment aren't checked against measurements."], "members": [{"member": "e⁻ + Rh(acac)(chd) → Rh(chd) + acac⁻", "ωB97M-V": 1.7, "PBE0-D3(BJ)": 1.77, "r²SCAN-D4": 1.99, "B2GP-PLYP-D3(BJ)": 2.05}, {"member": "e⁻ + Ir(acac)(chd) → Ir(chd) + acac⁻", "ωB97M-V": 2.52, "PBE0-D3(BJ)": 2.46, "r²SCAN-D4": 2.45, "B2GP-PLYP-D3(BJ)": 2.59}], "agreement": {"margin": 0.05, "all methods": {"on_each_member's_sign": {"agree": 2, "disagree": 0}, "on_each_pair's_order": {"agree": 1, "disagree": 0}}, "PBE0-D3(BJ) against ωB97M-V": {"on_each_member's_sign": {"agree": 2, "disagree": 0}, "on_each_pair's_order": {"agree": 1, "disagree": 0}, "mean_difference": 0.005, "mean_absolute_difference_as_percent_of_the_mean_size": 3.1, "mean_absolute_difference_in_changes_between_members_as_percent_of_their_mean_size": 15.9}, "r²SCAN-D4 against ωB97M-V": {"on_each_member's_sign": {"agree": 2, "disagree": 0}, "on_each_pair's_order": {"agree": 1, "disagree": 0}, "mean_difference": 0.11, "mean_absolute_difference_as_percent_of_the_mean_size": 8.5, "mean_absolute_difference_in_changes_between_members_as_percent_of_their_mean_size": 43.9}, "B2GP-PLYP-D3(BJ) against ωB97M-V": {"on_each_member's_sign": {"agree": 2, "disagree": 0}, "on_each_pair's_order": {"agree": 1, "disagree": 0}, "mean_difference": 0.21, "mean_absolute_difference_as_percent_of_the_mean_size": 10.0, "mean_absolute_difference_in_changes_between_members_as_percent_of_their_mean_size": 34.1}}}, {"quantity": "the threshold at 0 K of dissociative ionisation, in eV", "methods_and_checks": ["A threshold is the least energy that an electron has to bring for the parts at rest, with no barrier or resonance calculated, and a negative one means that the step gives out energy. Single points in PySCF, in a triple-zeta basis with diffuse functions (quadruple zeta for CCSD(T)), on ωB97X-D3(BJ) structures, with a shared spin–orbit shift and, unless the value is vertical, zero-point energy. A member may never have been made. Each ion has the lowest form that any start reached. Other isomers weren't searched for, and may lie lower. The check that follows covers only the members that are marked as within it. On 16 measured thresholds of dissociative ionisation (of halomethanes, three hydrides and three carbonyls), ωB97M-V is off by a mean of 0.25 eV (2.1%), which passes the limit of 3% that was set beforehand, as do its trends."], "members": [{"member": "e⁻ + Rh(acac)(chd) → Rh(chd)⁺ + acac + 2 e⁻", "ωB97M-V": 10.22, "PBE0-D3(BJ)": 10.22, "r²SCAN-D4": 10.43, "B2GP-PLYP-D3(BJ)": 10.45}, {"member": "e⁻ + Ir(acac)(chd) → Ir(chd)⁺ + acac + 2 e⁻", "ωB97M-V": 11.2, "PBE0-D3(BJ)": 11.16, "r²SCAN-D4": 11.32, "B2GP-PLYP-D3(BJ)": 11.38}], "agreement": {"margin": 0.05, "all methods": {"on_each_member's_sign": {"agree": 2, "disagree": 0}, "on_each_pair's_order": {"agree": 1, "disagree": 0}}, "PBE0-D3(BJ) against ωB97M-V": {"on_each_member's_sign": {"agree": 2, "disagree": 0}, "on_each_pair's_order": {"agree": 1, "disagree": 0}, "mean_difference": -0.02, "mean_absolute_difference_as_percent_of_the_mean_size": 0.2, "mean_absolute_difference_in_changes_between_members_as_percent_of_their_mean_size": 4.1}, "r²SCAN-D4 against ωB97M-V": {"on_each_member's_sign": {"agree": 2, "disagree": 0}, "on_each_pair's_order": {"agree": 1, "disagree": 0}, "mean_difference": 0.165, "mean_absolute_difference_as_percent_of_the_mean_size": 1.5, "mean_absolute_difference_in_changes_between_members_as_percent_of_their_mean_size": 9.2}, "B2GP-PLYP-D3(BJ) against ωB97M-V": {"on_each_member's_sign": {"agree": 2, "disagree": 0}, "on_each_pair's_order": {"agree": 1, "disagree": 0}, "mean_difference": 0.205, "mean_absolute_difference_as_percent_of_the_mean_size": 1.9, "mean_absolute_difference_in_changes_between_members_as_percent_of_their_mean_size": 5.1}}}, {"quantity": "the threshold at 0 K of dissociative attachment, with the electron on what remains, in eV", "methods_and_checks": ["A threshold is the least energy that an electron has to bring for the parts at rest, with no barrier or resonance calculated, and a negative one means that the step gives out energy. Single points in PySCF, in a triple-zeta basis with diffuse functions (quadruple zeta for CCSD(T)), on ωB97X-D3(BJ) structures, with a shared spin–orbit shift and, unless the value is vertical, zero-point energy. A member may never have been made. Each ion has the lowest form that any start reached. Other isomers weren't searched for, and may lie lower. Thresholds of attachment aren't checked against measurements."], "members": [{"member": "e⁻ + Rh(acac)(chd) → Rh(chd)⁻ + acac", "note": "In the reference determinant of B2GP-PLYP-D3(BJ), Rh(chd)⁻ is a mixture of spins (⟨S²⟩ is 2.18, against 2.00 for a pure triplet), which makes B2GP-PLYP-D3(BJ) less sure.", "ωB97M-V": 4.12, "PBE0-D3(BJ)": 3.99, "r²SCAN-D4": 4.08, "B2GP-PLYP-D3(BJ)": 4.52}, {"member": "e⁻ + Ir(acac)(chd) → Ir(chd)⁻ + acac", "ωB97M-V": 4.54, "PBE0-D3(BJ)": 4.46, "r²SCAN-D4": 4.43, "B2GP-PLYP-D3(BJ)": 4.75}], "agreement": {"margin": 0.05, "all methods": {"on_each_member's_sign": {"agree": 2, "disagree": 0}, "on_each_pair's_order": {"agree": 1, "disagree": 0}}, "PBE0-D3(BJ) against ωB97M-V": {"on_each_member's_sign": {"agree": 2, "disagree": 0}, "on_each_pair's_order": {"agree": 1, "disagree": 0}, "mean_difference": -0.105, "mean_absolute_difference_as_percent_of_the_mean_size": 2.4, "mean_absolute_difference_in_changes_between_members_as_percent_of_their_mean_size": 11.9}, "r²SCAN-D4 against ωB97M-V": {"on_each_member's_sign": {"agree": 2, "disagree": 0}, "on_each_pair's_order": {"agree": 1, "disagree": 0}, "mean_difference": -0.075, "mean_absolute_difference_as_percent_of_the_mean_size": 1.7, "mean_absolute_difference_in_changes_between_members_as_percent_of_their_mean_size": 16.7}, "B2GP-PLYP-D3(BJ) against ωB97M-V": {"on_each_member's_sign": {"agree": 2, "disagree": 0}, "on_each_pair's_order": {"agree": 1, "disagree": 0}, "mean_difference": 0.305, "mean_absolute_difference_as_percent_of_the_mean_size": 7.0, "mean_absolute_difference_in_changes_between_members_as_percent_of_their_mean_size": 45.2}}}]}